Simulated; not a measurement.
{"formula": "KLu(C2O4)2·4H2O", "space_group": "I4_1/a", "property": "band gap under pressure", "method": {"name": "r²SCAN+rVV10, from cells of slightly less and more volume with the shape and atoms relaxed, at 0 K", "program": "dft", "known_error": "In our tests of r²SCAN on nine mostly stiff crystals without moments, the gap's dE/d ln V was on average 1.0 eV from the measured one and its dE/dP 7 meV per GPa, though a soft crystal's error per GPa can be many times that."}, "notes": ["The remaining notes are on the crystal's structure and ground state.", "The gap in r²SCAN+rVV10 is typically 20 to 30% too narrow, by our tests."], "caution": "Some of these results are doubtful; see the notes after them.", "values": {"gap_slope_with_pressure_meV_per_GPa": -15.2, "gap_slope_with_log_volume_eV": 0.54, "least_direct_gap_slope_with_log_volume_eV": 0.58, "hydrostatic_bulk_modulus_GPa": 35.5}, "structure": {"origin_choice": 2, "cell": {"a": 11.264, "c": 8.66}, "sites": [["K", "4a", 0, 0.25, 0.125], ["Lu", "4b", 0, 0.25, 0.625], ["H", "16f", 0.0912, 0.006, 0.8632], ["H", "16f", 0.1684, 0.4991, -0.0125], ["C", "16f", 0.0041, 0.4763, 0.4172], ["O", "16f", 0.004, 0.053, 0.6887], ["O", "16f", 0.0107, 0.3665, 0.4022], ["O", "16f", 0.1478, 0.4561, 0.0822]], "relaxed_in": "r²SCAN+rVV10", "starting_structure": "a measured one from the Crystallography Open Database"}, "ground_state": {"method": "r²SCAN+rVV10", "program": "dft", "energy_above_hull_meV_per_atom": 31, "band_gap_eV": 3.93, "magnetic_order": "none"}, "notes_on_the_results": {"notes": ["With 2% less and more volume (steps of 0.02 in ln V), and the shape and atoms relaxed, the pressure changes by +0.75 and −0.67 GPa, which is a bulk modulus of 35.5 GPa. Each 1% of volume changes a by 0.18% and c by 0.64%.", "The r²SCAN+rVV10 gap changes by −11 meV when squeezed and by +10 meV when stretched, so dE/d ln V is 0.54 eV and dE/dP is −15.2 meV per GPa.", "The least direct gap changes by −12 meV when squeezed and by +11 meV when stretched, so its dE/d ln V is 0.58 eV and its dE/dP is −16.3 meV per GPa.", "Its elastic constants didn't settle whether the structure is mechanically stable, and these results are for it with its symmetry kept.", "A slope of under 1 eV in the volume is within the method's error, so even its sign is unsure."]}, "run_times": {"this_property": ["r²SCAN+rVV10 relaxation in a fixed cell, 5 runs (52 atoms, 96 k-points): from 21 s (2 steps) to 59 s (7 steps) on 16 vCPUs (AMD EPYC), summing to 2.8 min.", "r²SCAN+rVV10 single point with band energies, 3 runs (52 atoms, 3×3×3 k-mesh, bands at 11 k-points): 8 to 9 s each on 16 vCPUs (AMD EPYC), summing to 25 s.", "Together these used 51 vCPU-minutes."]}}